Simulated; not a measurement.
{"formula": "Cs2U3PuO12", "space_group": "R-3m", "property": "band gap", "method": {"name": "HSE06, without phonons or spin–orbit coupling", "program": "dft", "known_error": "We have no test on such magnets, and in our tests on four magnetic dioxides of actinides HSE06 missed the measured gap by 0.3 eV on average."}, "notes": ["The least direct gap is taken within one spin.", "HSE06 with spin–orbit coupling isn't set up here for magnets.", "Spin–orbit coupling, which is left out, splits a partly filled f shell, and may change this gap markedly.", "Coordinates of k are in the reciprocal axes of the conventional cell.", "The remaining notes are on the crystal's structure and ground state.", "A partly filled 5f shell has several states in r²SCAN, and a calculation can end in one that is up to 0.1 eV per atom above the lowest, with another gap and another ranking of the magnetic orders.", "r²SCAN puts the filled 5f levels of plutonium too high and the empty ones too low, so the real gap may be much wider than r²SCAN's, as it was by 1.5 to 2 eV in our tests of three dioxides.", "The ground state's two gaps alone don't show whether spin–orbit coupling has inverted the bands.", "r²SCAN can choose the wrong magnetic order, or give one to a crystal that really has none."], "caution": "The crystal's structure or ground state is in some doubt; see the notes after the results.", "values": {"band_gap_eV": 3.21, "gap_type": "indirect", "valence_top_at": "zone-boundary point k = (0, 0.5, 1)", "conduction_bottom_at": "Γ", "least_direct_gap_eV": 3.25, "least_direct_gap_at": "Γ", "band_gap_with_spin_orbit_eV": null}, "structure": {"cell": {"a": 7.968, "c": 19.279}, "sites": [["Cs", "6c", 0, 0, 0.3785], ["U", "9d", 0.5, 0, 0.5], ["Pu", "3a", 0, 0, 0], ["O", "18h", 0.1268, 0.8732, 0.1862], ["O", "18h", 0.1318, 0.8682, 0.9344]], "relaxed_in": "r²SCAN", "starting_structure": "a calculated one from the Alexandria database"}, "ground_state": {"method": "r²SCAN", "program": "dft", "energy_above_hull_meV_per_atom": 22, "band_gap_eV": 1.1, "band_gap_with_spin_orbit_eV": 0.81, "magnetic_order": "ferromagnetic", "kind_of_order_is_decided_in_this_method": false}, "notes_on_the_results": {"notes": ["Both edges belong to the majority spin.", "The remaining notes are on the crystal's structure and ground state.", "The ground state's moments on plutonium are the spins alone, without the orbital moments that spin–orbit coupling brings. The real moments on plutonium, and their order, may be quite different, or they may vanish.", "The magnetic order is undecided, since the lowest states are too close to rank with confidence. The spins lie 7.9 Å or more apart and hardly couple, so they would be paramagnetic at all but the lowest temperatures."]}, "run_times": {"this_property": ["HSE06 single point with band energies, 2 runs (18 atoms, 3×3×3 k-mesh, bands at 3 k-points, spin-polarised): 5.0 to 5.5 min each on 16 vCPUs (Intel Xeon).", "PBEsol+U single point, 2 runs (18 atoms, 2×2×2 k-mesh, spin-polarised): 23 to 25 s each on 4 vCPUs (Intel Xeon).", "PBEsol+U search for the lowest filling of the orbitals (18 atoms, 2×2×2 k-mesh, spin-polarised, light settings): 3.0 min on 4 vCPUs (Intel Xeon).", "Together these used 3.0 vCPU-hours."]}}